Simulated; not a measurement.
{"formula": "BiTaO4", "space_group": "Pnna", "property": "relaxed structure and ground state", "method": {"name": "PBE", "program": "VASP 6.6.1", "in_general": "The crystal is relaxed with density functional theory in VASP, a plane-wave PAW code, using PBE, a GGA functional, with spin. DFT starts from a learned potential's guess (PET-MAD or PET-OMat) where that lies near the starting structure, and from the starting structure too where the guess goes far. A few collinear magnetic orders are tried wherever a moment survives, and the relaxation keeps the starting symmetry unless such an order lowers it. All this is at 0 K, for perfectly ordered crystals, without zero-point energy, spin–orbit coupling, a Hubbard U or long-range dispersion forces. VASP gives the energies, forces and stresses, and our own optimiser moves the atoms and the cell, with the stress corrected for the finite cutoff.", "caveats": ["Spin–orbit coupling, which is left out, may narrow this gap. In our tests on 266 insulators with bismuth, pooled over methods from PBE and r²SCAN to hybrids and G₀W₀, it took 0.45 eV off the gap in the median, and up to 1.7."]}, "values": {"volume_Å3_per_atom": 14.36, "density_g_per_cm3": 8.75, "formation_energy_eV_per_atom": -2.216, "band_gap_eV": 3.02, "least_direct_gap_eV": 3.05, "magnetic_order": "none"}, "structure": {"cell": {"a": 5.739, "b": 11.917, "c": 5.041}, "sites": [["Bi", "4c", 0.25, 0, 0.2179], ["Ta", "4d", 0.6334, 0.25, 0.25], ["O", "8e", 0.0831, 0.0978, 0.9097], ["O", "8e", 0.1484, 0.6968, 0.0061]], "relaxed_in": "PBE", "starting_structure": "a measured one from the Crystallography Open Database", "before_relaxation": {"space_group": "Pnna", "cell": {"a": 5.638, "b": 11.773, "c": 4.961}, "sites": [["Bi", "4c", 0.25, 0, 0.2208], ["Ta", "4d", 0.6371, 0.25, 0.25], ["O", "8e", 0.081, 0.093, 0.906], ["O", "8e", 0.136, 0.697, 0.037]]}}, "measured": ["Measured at an unlisted temperature: a = 5.638 Å, b = 11.773 Å and c = 4.961 Å (Lee et al., Journal of Solid State Chemistry 174, 310, 2003; COD 1532721). The relaxed volume is 4.7% larger. In the measured cell, the relaxed fractional coordinates put every atom within 0.17 Å of its measured place."], "notes_on_the_results": {"notes": ["Relaxed BiTaO₄: space group Pnna, 24 atoms in the primitive cell, 14.36 Å³ per atom, 8.75 g/cm³", "Neighbours: Bi has 6 O (2 at 2.17, 2 at 2.33 and 2 at 2.79 Å). Ta has 6 O (2 at 1.91, 2 at 2.00 and 2 at 2.13 Å) [TaO₆ octahedron, uneven bonds, angles 81 to 98°]. O1 has 1 Ta at 2.00 Å and 2 Bi at 2.17 and 2.33 Å. O2 has 2 Ta at 1.91 and 2.13 Å (142° apart) and 1 Bi at 2.79 Å. The shortest Bi–Bi distance is 3.61 Å, Bi–Ta 3.71 Å and Ta–Ta 3.82 Å.", "DFT ends in this structure both from the starting structure and from a learned potential's guess.", "Formation energy: −2.216 eV per atom, from rhombohedral Bi (space group R-3m), bcc Ta (space group Im-3m) and O₂ molecules.", "Magnetism: no moments survive from a start with parallel spins.", "Band gap (PBE): 3.02 eV, indirect, from Γ to a point near k = (0.19, 0, 0). At their nearest, the two edges' k-points lie 0.21 Å⁻¹ apart. The least direct gap is 3.05 eV, at Γ. Spin–orbit coupling, which is left out, may narrow this gap. In our tests on 266 insulators with bismuth, pooled over methods from PBE and r²SCAN to hybrids and G₀W₀, it took 0.45 eV off the gap in the median, and up to 1.7. Here k is in the reciprocal axes of the conventional cell."]}, "run_times": {"this_calculation": ["VASP, PBE single point, 3 runs (24 atoms): from 1.7 min (18 k-points, spin-polarised, light settings) to 2.2 min (60 k-points) on 32 vCPUs, summing to 5.6 min.", "The learned potential PET-OMat, finite-difference Hessian to precondition DFT's relaxation, 2 runs (24 atoms): 11 s each on 4 vCPUs (AMD EPYC).", "VASP, PBE relaxation, 2 runs (24 atoms): 4.2 min (18 k-points, 3 steps) and 6.0 min (12 k-points, 7 steps) on 32 vCPUs (AMD EPYC).", "VASP, PBE single point with band energies (24 atoms, 24 k-points, bands at 90 k-points): 9.3 min on 32 vCPUs (AMD EPYC).", "Together these used 13 vCPU-hours."]}}